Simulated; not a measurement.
{"formula": "Na2Pb3I8", "space_group": "C2/m", "property": "electric field gradients and quadrupole couplings", "method": {"name": "r²SCAN+rVV10", "program": "dft", "known_error": "In our tests on 74 crystals, 83 quadrupole couplings of various elements lay typically 10% from the measured ones, and within 25% four times in five, though small ones can be far off."}, "notes": ["The gradients are for atoms at rest. Vzz is the tensor's principal value of largest size. A coupling is the size of eQVzz/h, for the isotope's tabulated quadrupole moment Q (Stone, IAEA, INDC(NDS)-0833, 2021). A site's number counts its element's sites in the structure's order.", "Spin–orbit coupling is left out, which can move the gradients at and beside Pb and I. In our tests it moved some heavy elements' by next to nothing, and Bi's in Bi₂Se₃ by over half.", "We haven't compared a gradient at Pb1 and Pb2 with measurement, so the known error doesn't cover it.", "The remaining notes are on the crystal's structure and ground state.", "Without spin–orbit coupling, the gap in r²SCAN+rVV10 of a halide of Tl or Pb is typically about 10% too narrow.", "With spin–orbit coupling a gap in r²SCAN+rVV10 is usually too narrow, so it needn't be nearer the real one than the gap without."], "caution": "The crystal's structure or ground state is in some doubt; see the notes after the results.", "structure": {"cell": {"a": 14.65, "b": 9.187, "c": 7.907, "beta": 90.87}, "sites": [["Na", "4i", 0.2719, 0, 0.9843], ["Pb", "2a", 0, 0, 0], ["Pb", "4h", 0, 0.2534, 0.5], ["I", "4i", 0.1327, 0, 0.3289], ["I", "4i", 0.374, 0, 0.643], ["I", "8j", 0.1309, 0.2401, 0.833]], "relaxed_in": "r²SCAN+rVV10", "starting_structure": "a calculated one from the Alexandria database"}, "values": {"sites": {"Na": {"Vzz_1e21_V_per_m2": 0.22, "asymmetry": 0.13, "isotope": "23Na", "quadrupole_coupling_size_MHz": 0.562, "highest_NQR_line_MHz": 0.282}, "Pb1": {"Vzz_1e21_V_per_m2": -2.38, "asymmetry": 0.75}, "Pb2": {"Vzz_1e21_V_per_m2": 4.48, "asymmetry": 0.61}, "I1": {"Vzz_1e21_V_per_m2": -4.83, "asymmetry": 0.27, "Vzz_axis": "along b", "isotope": "127I", "quadrupole_coupling_size_MHz": 80.4, "highest_NQR_line_MHz": 23.8}, "I2": {"Vzz_1e21_V_per_m2": -25.9, "asymmetry": 0.04, "Vzz_axis": "at 66° to its shortest bond (to Na)", "isotope": "127I", "quadrupole_coupling_size_MHz": 431, "highest_NQR_line_MHz": 129}, "I3": {"Vzz_1e21_V_per_m2": -20.6, "asymmetry": 0.18, "Vzz_axis": "at 63° to its shortest bond (to Na)", "isotope": "127I", "quadrupole_coupling_size_MHz": 342, "highest_NQR_line_MHz": 102}}}, "ground_state": {"method": "r²SCAN+rVV10", "program": "dft", "energy_above_hull_meV_per_atom": 29, "magnetic_order": "none"}, "notes_on_the_results": {"notes": ["By Löwdin's projections, I1's p orbital along the axis of Vzz holds 1.79 electrons, and the two across it 1.77 each on average; I2's p orbital along the axis of Vzz holds 1.93 electrons, and the two across it 1.72 each on average; I3's p orbital along the axis of Vzz holds 1.93 electrons, and the two across it 1.75 each on average. These counts move charge from anions to cations, so they compare only between sites with like neighbours, and to about 0.03 electron. In our tests such counts followed large changes of a gradient, but not always those of about 10%.", "The remaining notes are on the crystal's structure and ground state.", "The crystal's relaxation moved far from the starting structure."]}, "run_times": {"this_property": ["r²SCAN+rVV10 single point with electric field gradients (13 atoms, 72 k-points): 17 s on 16 vCPUs (Intel Xeon).", "r²SCAN+rVV10 single point (13 atoms, 72 k-points): 16 s on 16 vCPUs (Intel Xeon).", "Together these used 8.8 vCPU-minutes."]}}